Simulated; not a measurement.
{"formula": "Zn2SeS", "space_group": "R3m", "property": "point defect", "of": {"defect": "N on Se's site"}, "method": {"name": "HSE06 supercell at one k-point, with the atoms held where r²SCAN left them after a search in PBEsol, and corrected for its size", "program": "VASP 6.6.1, with our DFT code for the band gap and the permittivities, and pydefect 0.10.1 for the correction", "known_error": "Only two deep acceptors' levels were checked, which were 0.06 and 0.13 eV deeper than measured."}, "notes": ["Charges from +1 to −1 were calculated, in a supercell of 48 atoms whose images lie 10.3 Å apart. There, at one mean-value k-point, away from Γ, VASP relaxed eight defect structures with PBEsol, and then, with r²SCAN, the best at each charge that the defect held. A relaxation stops, often at its first step in the second functional, once it is predicted to gain under 4 meV more in the first or 8 meV in the second, and that gain is counted. One that runs out of steps may have up to 50 meV left. The size correction (after Kumagai and Oba) uses a static permittivity of 9.0 to 9.1 by axis.", "Only the nearest neighbours are listed, so longer bonds may be left out.", "The remaining notes are on the crystal's structure and ground state.", "The gap in r²SCAN is typically 20 to 30% too narrow, by our tests."], "caution": "Some of these results are doubtful; see the notes after them.", "structure": {"cell": {"a": 3.908, "c": 19.163}, "sites": [["Zn", "3a", 0, 0, 0], ["Zn", "3a", 0, 0, 0.4926], ["Se", "3a", 0, 0, 0.6207], ["S", "3a", 0, 0, 0.1216]], "relaxed_in": "r²SCAN", "starting_structure": "a calculated one from the Materials Project"}, "values": {"host_band_gap_eV": 2.61, "stable_charges": [0, -1], "transition_levels": [{"charges": "0/-1", "above_valence_band_eV": 0.1, "below_conduction_band_eV": 2.51, "kind": "shallow acceptor"}]}, "ground_state": {"method": "r²SCAN", "program": "our DFT code", "energy_above_hull_meV_per_atom": 13, "magnetic_order": "none"}, "notes_on_the_results": {"notes": ["VASP then ran HSE06 on two of the defect's structures and on the perfect cell, with the atoms held. Those are the states that were stable in r²SCAN or might become so, and the hybrid hasn't tested any other charge. The valence-band top is the perfect cell's highest level, moved by r²SCAN's step from its k-point to the true top, and the gap of 2.6 eV is HSE06's by our DFT code.", "As the Fermi level rises through the gap, the defect's charge goes from 0 to −1. (0/−1) is shallow: no deeper state of its hole was found, and a hydrogen-like model with a calculated band mass of 0.62 free-electron masses binds it by roughly 0.1 eV. No positive state was found to be stable in the gap.", "Counting from the valence-band top, the study from r²SCAN's energies, in the same gap, has (0/−1) shallow, about 0.1 eV from the valence-band top by a hydrogen-like model.", "At a charge of −1, it has 4 Zn at 1.96 Å, where Se had 4 Zn at 2.42 to 2.45 Å.", "In HSE06 some of the charge is in a band at a charge of 0, so that state is left out.", "These further numbers aren't settled. A state at a charge of 0 isn't counted, since some of the charge is in a band. If it is counted, then by HSE06's own states, at 0 and −1, (0/−1) lies 0.16 eV above the valence-band top. The energy of so spread a hole depends on the cell. At its one k-point, the perfect crystal's highest filled level lies 0.19 eV below the valence-band top, and the hole gains up to 0.13 eV by exchange with itself.", "A shallow level's depth isn't the hybrid's own, since the model takes its mass and permittivity from the study in r²SCAN. HSE06 often makes so wide a gap too narrow, by a few tenths of an eV or, in the widest, by over 2 eV, so levels may lie further from one edge or both than is given, and one just inside the true gap may be missed.", "Another form of this crystal is 3 meV per atom lower, so this one may be unstable to a distortion that this supercell can't hold."]}, "run_times": {"this_property": ["Our DFT code, r²SCAN single point (4 atoms, 108 k-points): 5 s on 4 vCPUs (AMD EPYC).", "Our DFT code, HSE06 single point (4 atoms, 108 k-points): 12 s on 16 vCPUs (AMD EPYC).", "Our DFT code, r²SCAN single point with band energies (4 atoms, 256 k-points, bands at 4 k-points): 6 s on 4 vCPUs (AMD EPYC).", "Our DFT code, r²SCAN DFPT Γ-point phonons, permittivity and Born charges with their ground state (4 atoms, 196 k-points, further k-points of its own for the field's response): 41 s on 4 vCPUs (AMD EPYC).", "pydefect, finite-size charge corrections, 8 runs: 2 to 3 s each on 4 vCPUs (AMD EPYC), summing to 19 s.", "Its runs, timed or not, include those on the perfect crystal, and the semilocal search for the defect's structures."]}}